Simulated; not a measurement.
{"formula": "Sc2Co12P7", "space_group": "P-6", "property": "plasma frequency and Fermi velocity", "method": {"name": "r²SCAN", "program": "The DFT code and BoltzTraP2 26.3.1", "known_error": "In our tests on 28 metals, its plasma frequencies missed the measured ones by 13% in the median and were mostly too high, most of all in the magnets Fe and FeSn, at 1.7 and 2.6 times the measured."}, "notes": ["BoltzTraP2 interpolated the bands from 280 irreducible k-points. The sums over the Fermi surface are at 300 K, without spin–orbit coupling. The plasma frequency is Drude's, unscreened. All electrons are taken to have one mean free path λ, which isn't calculated. Correlations that make electrons heavier are left out.", "These are the figures of the magnetic order that is given, and can change much with that order.", "The remaining notes are on the crystal's structure and ground state.", "r²SCAN puts the magnetic metals Cr, Fe and Co too low in energy beside many of their compounds, so one that has been made can seem unstable, most of all where that element is among its competing phases.", "r²SCAN can give a metal moments that are too large, or that the real one lacks, and can choose the wrong order."], "structure": {"cell": {"a": 8.843, "c": 3.51}, "sites": [["Sc", "1a", 0, 0, 0], ["Sc", "1d", "1/3", "2/3", 0.5], ["Co", "3j", 0.1012, 0.3949, 0], ["Co", "3j", 0.3923, 0.2153, 0], ["Co", "3k", 0.0504, 0.77, 0.5], ["Co", "3k", 0.5351, 0.102, 0.5], ["P", "1e", "2/3", "1/3", 0], ["P", "3j", 0.0802, 0.6291, 0], ["P", "3k", 0.2578, 0.0421, 0.5]], "relaxed_in": "r²SCAN", "starting_structure": "a calculated one from the Materials Project"}, "values": {"plasma_frequency_eV": 1.27, "rms_fermi_velocity_1e5_m_per_s": 1.39, "resistivity_times_mean_free_path_1e-16_ohm_m2": 45.6, "lowest_plasma_frequency_eV": 1.0, "highest_plasma_frequency_eV": 1.69, "resistivity_times_mean_free_path_along_best_axis_1e-16_ohm_m2": 24.9, "resistivity_times_mean_free_path_along_worst_axis_1e-16_ohm_m2": 77.9, "spin_polarisation_of_current_percent": 35}, "ground_state": {"method": "r²SCAN", "program": "dft", "energy_above_hull_meV_per_atom": 1, "magnetic_order": "ferromagnetic"}, "notes_on_the_results": {"notes": ["The plasma frequency is 1.00 eV in the ab plane and 1.69 along c, with a root mean square of 1.27.", "The resistivity times λ is 77.9 × 10⁻¹⁶ Ω m² in the ab plane and 24.9 along c, with a harmonic mean of 45.6.", "The mean plasma frequency is 1.04 eV for the majority spin and 0.72 eV for the minority spin, which add in squares. In these sums the two spins have 0.23 and 0.13 states per eV and atom, with root-mean-square velocities of 1.44 and 1.30 × 10⁵ m/s. With one relaxation time, the current's spin polarisation is 35%, in favour of the majority spin."]}, "run_times": {"this_property": ["r²SCAN single point with band energies, 5 runs (21 atoms, 504 k-points, spin-polarised): from 52 s (bands at 42 k-points) to 2.3 min (bands at 320 k-points) on 16 vCPUs (AMD EPYC), summing to 8.1 min.", "BoltzTraP2, band interpolation and Boltzmann transport, 3 runs (21 atoms): from 4 s (16 bands, 42 irreducible k-points) to 6 s (17 bands, 280 irreducible k-points) on 4 vCPUs (AMD EPYC), summing to 15 s.", "Together these used 2.2 vCPU-hours."]}}